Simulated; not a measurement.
{"formula": "Ag2PuCl6", "space_group": "P2_1/c", "property": "refractive index and optical absorption", "method": {"name": "r²SCAN+rVV10 by independent particles, moved to HSE06's gap, without excitons, local fields, phonons or spin–orbit coupling", "program": "dft", "known_error": "We have no test on magnets, and in our tests on 54 other crystals with direct gaps over 1.2 eV, it missed the refractive index measured below the gap by 3% on average."}, "notes": ["Spin–orbit coupling, which is left out, splits a partly filled f shell, and may change the gap and this spectrum markedly.", "The onsets share the error of HSE06's gap. We have no test on such magnets, and in our tests on four magnetic dioxides of actinides HSE06 missed the measured gap by 0.3 eV on average.", "Coordinates of k are in the reciprocal axes of the conventional cell.", "The remaining notes are on the crystal's structure and ground state.", "A partly filled 5f shell has several states in r²SCAN, and a calculation can end in one that is up to 0.1 eV per atom above the lowest, with another gap and another ranking of the magnetic orders.", "r²SCAN puts the filled 5f levels of plutonium too high and the empty ones too low, so the real gap may be much wider than r²SCAN's, as it was by 1.5 to 2 eV in our tests of three dioxides.", "The ground state's two gaps alone don't show whether spin–orbit coupling has inverted the bands.", "r²SCAN+rVV10 can choose the wrong magnetic order, or give one to a crystal that really has none."], "caution": "Some of these results are doubtful; see the notes after them.", "values": {"refractive_index_at_long_wavelengths": 2.16, "electronic_permittivity": 4.66, "refractive_index_at_589_nm": 1.93, "refractive_index_at_589_nm_by_polarisation": {"nearly perpendicular to the bc plane": 1.8, "along b": 2.01, "at 9° from c": 2.01}, "birefringence_at_long_wavelengths": 0.143, "birefringence_at_589_nm": 0.215, "abbe_number": null, "onset_of_direct_absorption_at_1_per_μm_eV": 1.46, "onset_above_band_gap_eV": 0.05, "onset_of_direct_absorption_at_10_per_μm_eV": 1.87, "direct_absorption_at_589_nm_per_μm": 13, "efficiency_of_an_ideal_solar_cell_0.5_μm_thick_by_direct_absorption_percent": 31.1}, "structure": {"cell": {"a": 6.617, "b": 6.066, "c": 13.145, "beta": 119.07}, "sites": [["Ag", "4e", 0.3277, 0.0024, 0.8318], ["Pu", "2a", 0, 0, 0], ["Cl", "4e", 0.0007, 0.2534, 0.8388], ["Cl", "4e", 0.3227, 0.7458, 1.0017], ["Cl", "4e", 0.3272, 0.2377, 0.1636]], "relaxed_in": "r²SCAN+rVV10", "starting_structure": "a calculated one from the Alexandria database"}, "ground_state": {"method": "r²SCAN+rVV10", "program": "dft", "energy_above_hull_meV_per_atom": 10, "magnetic_order": "ferromagnetic"}, "notes_on_the_results": {"notes": ["Every transition is moved up by 0.98 eV, which makes the least direct gap 1.46 eV, as in HSE06. The band gap in HSE06 is 1.41 eV, and without phonons nothing is absorbed between the two.", "The transition across r²SCAN+rVV10's least direct gap, at a point near k = (0.33, 0, −0.22), is weak: its Kane energy 2|p|²/m is 0.01 eV, as a mean over polarisations. No transition at that point up to 3.0 eV higher has a mean Kane energy of 1 eV.", "The polarisations' onsets lie close together: their spread, from where one reaches 1 per μm to where all do, is 0.05 eV.", "Up to 8 eV, the mean ε₂, smoothed by 0.1 eV, has peaks of 3.0 at 2.0 eV, 1.3 at 3.3 eV, 1.1 at 4.4 eV and 2.5 at 6.8 eV.", "Light of 589 nm lies above the direct gap, so the index there is the real part of a complex one, which we haven't tested and which can change fast with the wavelength. The mean index doesn't rise from 656 nm to 486, where it is 2.51 and 1.79, so it has no Abbe number.", "Sunlight (AM1.5G) offers 32.5 mA/cm² above the band gap of 1.41 eV, of which a film 500 nm thick on a mirror, with no reflection at its front, absorbs 30.4. With only the radiative loss of a perfect absorber with that gap, a film's efficiency would be 31.1%. That is as uncertain as the absorption near the edge.", "The shift exceeds the gap that it corrects, so the strength of the absorption near the edge is uncertain. Where that absorption is strong, the index is uncertain too, even at long wavelengths. In a magnet one shift for all transitions is crude, and those within an ion's own shell, which colour many such crystals, are missing. With Pu, spin–orbit coupling could lower the edge by anything from almost nothing to about 1.2 eV, and no value from this spectrum is corrected for that. If p, d or f levels of Pu form a band edge, spin–orbit coupling mixes them, which can brighten a weak or forbidden transition, though not one that parity forbids. r²SCAN+rVV10 misplaces the f levels of Pu, so the transitions from or to them are unreliable.", "The remaining notes are on the crystal's structure and ground state.", "The crystal's relaxation moved far from the starting structure.", "The ground state's moments on plutonium are the spins alone, without the orbital moments that spin–orbit coupling brings. The real moments on plutonium, and their order, may be quite different, or they may vanish."]}, "run_times": {"this_property": ["HSE06 single point with band energies, 2 runs (18 atoms, 18 k-points, bands at 9 k-points, spin-polarised): 13 to 15 min each on 16 vCPUs (Intel Xeon).", "PBEsol+U single point, 2 runs (18 atoms, 8 k-points, spin-polarised): 26 to 39 s each on 4 vCPUs (Intel Xeon).", "PBEsol+U search for the lowest filling of the orbitals (18 atoms, 8 k-points, spin-polarised, light settings): 4.0 min on 4 vCPUs (AMD EPYC).", "r²SCAN+rVV10 single point with independent-particle optics, 2 runs (18 atoms, 96 k-points, spin-polarised): 2.7 min (1 k-point for the optics, 47 empty bands) and 15 min (108 empty bands, k·p interpolation between the k-points) on 16 vCPUs (Intel Xeon).", "Together these used 13 vCPU-hours."]}}